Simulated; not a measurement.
{"formula": "BaNi2Ga2", "space_group": "P2_1/c", "property": "Bader charges", "method": {"name": "r²SCAN, with Bader's analysis of the density", "program": "our DFT code", "known_error": "In our tests on over 100 crystals, our DFT code's and VASP's mean charges of an element differed by 0.01 e in the median, and by about 0.3 e at most, in perchlorates, where our DFT code's match a calculation with all the electrons."}, "notes": ["A Bader charge is not an oxidation state: in a salt it's usually smaller, and in an alloy it also counts how the atoms share the space.", "Our own script averages the atoms' charges, and gives any maximum of the density on a bond between two like atoms of a non-metal or metalloid to those atoms.", "Electrons between the atoms, as in an electride, count as an atom's unless the density has a maximum there."], "values": {"mean_charges_e": {"Ba": 1.25, "Ni": -0.51, "Ga": -0.12}, "mean_basin_volumes_Å3": {"Ba": 26.4, "Ni": 17.2, "Ga": 19.7}}, "structure": {"cell": {"a": 8.108, "b": 6.438, "c": 7.719, "beta": 95.07}, "sites": [["Ba", "4e", 0.2349, 0.1068, 0.4933], ["Ni", "4e", 0.1527, 0.6741, 0.6698], ["Ni", "4e", 0.3686, 0.6037, 0.3913], ["Ga", "4e", 0.0722, 0.5757, 0.3689], ["Ga", "4e", 0.4432, 0.6489, 0.6877]], "relaxed_in": "r²SCAN", "starting_structure": "a calculated one from the Open Quantum Materials Database"}, "ground_state": {"method": "r²SCAN", "program": "our DFT code", "energy_above_hull_meV_per_atom": 24, "magnetic_order": "none"}, "run_times": {"this_property": ["Our DFT code, r²SCAN single point with Bader charges (20 atoms, 224 k-points): 91 s on 16 vCPUs (Intel Xeon)."]}}